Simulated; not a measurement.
{"formula": "VF4", "space_group": "I4/mmm", "property": "altermagnetism and spin splitting", "method": {"name": "r²SCAN+U+rVV10 (U = 1 eV on V)", "program": "dft", "known_error": "Its classing of a given order agreed with a second analysis for all 137 antiferromagnets in our tests, so it is as sure as the calculated order and structure."}, "notes": ["The remaining notes are on the crystal's structure and ground state.", "In our tests on five chlorides and bromides, the gap in r²SCAN with a U was up to 1.5 eV too narrow. We have tested no fluoride, whose gap may be several eV too narrow.", "r²SCAN+U+rVV10 can choose the wrong magnetic order, or give one to a crystal that really has none.", "A U can give moments to a compound with one d electron that really has none, as it does the metal SrVO₃, and VO₂, whose ions really pair."], "values": {"is_altermagnet": false, "largest_spin_moment_within_a_sphere_μB": 0.76}, "structure": {"cell": {"a": 3.835, "c": 7.966}, "sites": [["V", "2a", 0, 0, 0], ["F", "4c", 0, 0.5, 0], ["F", "4e", 0, 0, 0.2174]], "relaxed_in": "r²SCAN+U+rVV10 (U = 1 eV on V)", "starting_structure": "a calculated one from the Open Quantum Materials Database"}, "ground_state": {"method": "r²SCAN+U+rVV10", "program": "dft", "energy_above_hull_meV_per_atom": 0, "magnetic_order": "antiferromagnetic"}, "notes_on_the_results": {"notes": ["In the calculated order, spins are opposed in all of the V–V pairs at 3.83 Å and in half at 4.82 Å. The real crystal's pattern can be another.", "It isn't an altermagnet, since a translation takes one spin's atoms to the other's, which makes the two spins' bands the same at every k-point. None of the orders that were searched is one."]}}